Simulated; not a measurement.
{"formula": "K2Cu2MnCl6", "space_group": "C2/m", "property": "band gap", "method": {"name": "HSE06, without phonons or spin–orbit coupling", "program": "dft", "known_error": "In our tests on 44 magnetic insulators of 3d metals, HSE06 missed the measured gap, mostly an edge of absorption, by 0.7 eV on average, and was usually too wide."}, "notes": ["Whether the gap is direct is judged in the zone of the magnetic cell, which is twice as large as the crystal's primitive cell and folds its bands.", "Excitations within a partly filled d shell can absorb light far below this gap.", "The remaining notes are on the crystal's structure and ground state.", "r²SCAN binds monovalent Cu in halides too weakly against divalent Cu and the metal, by 0.3 to 0.5 eV for each Cu atom in our tests against measurement. So it makes the real CuCl, CuBr and CuI unstable, and halides with less Cu too stable.", "r²SCAN+U+rVV10 can choose the wrong magnetic order, or give one to a crystal that really has none."], "structure": {"cell": {"a": 12.369, "b": 7.076, "c": 7.114, "beta": 121.31}, "sites": [["K", "4i", 0.2341, 0, 0.7043], ["Cu", "4i", 0.4438, 0, 0.2867], ["Mn", "2a", 0, 0, 0], ["Cl", "4i", 0.2364, 0, 0.1413], ["Cl", "8j", 0.0501, 0.2427, 0.2943]], "relaxed_in": "r²SCAN+U+rVV10 (U = 1.7 eV on Mn)", "starting_structure": "a calculated one from the Alexandria database"}, "values": {"band_gap_eV": 3.63, "gap_type": "direct", "least_direct_gap_eV": 3.63, "sizes_of_the_largest_moments_within_atomic_spheres_μB": {"Mn": 4.48}}, "ground_state": {"method": "r²SCAN+U+rVV10", "program": "dft", "energy_above_hull_meV_per_atom": 50, "band_gap_eV": 2.29, "magnetic_order": "antiferromagnetic"}, "run_times": {"this_property": ["HSE06 single point with band energies (22 atoms, 18 k-points, bands at 7 k-points, spin-polarised): 79 s on 32 vCPUs (Intel Xeon)."]}}